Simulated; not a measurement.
{"formula": "KNa2GdI6", "space_group": "C2", "property": "magnetic ordering temperature, exchange couplings and magnons", "method": {"name": "r²SCAN+rVV10 fit to collinear orders' energies, with a classical Monte Carlo", "program": "The DFT code and UppASD 6.0.2", "known_error": "Our tests had too few crystals with such spins to give its error."}, "notes": ["These values belong to the calculated collinear order, which may well not be the real one, and another order would have others.", "The couplings are from the energies of collinear orders, with the relaxed crystal held. 12 runs were made, in cells of up to 40 atoms. The k-meshes have 9 to 18 points.", "The values leave out spin–orbit coupling.", "The remaining notes are on the crystal's structure and ground state.", "The gap of a halide in r²SCAN+rVV10 is typically 25 to 35% too narrow, by our tests.", "With spin–orbit coupling a gap in r²SCAN+rVV10 is usually too narrow, so it needn't be nearer the real one than the gap without.", "r²SCAN+rVV10 can choose the wrong magnetic order, or give one to a crystal that really has none."], "caution": "Some of these results are doubtful; see the notes after them.", "structure": {"cell": {"a": 7.781, "b": 13.53, "c": 8.424, "beta": 108.77}, "sites": [["K", "2a", 0, 0, 0], ["Na", "2b", 0, 0.159, 0.5], ["Na", "2b", 0, 0.4944, 0.5], ["Gd", "2b", 0, 0.8282, 0.5], ["I", "4c", 0.2421, 0.9871, 0.7228], ["I", "4c", 0.2362, 0.6689, 0.7232], ["I", "4c", 0.2453, 0.8252, 0.2785]], "relaxed_in": "r²SCAN+rVV10", "starting_structure": "a calculated one, made by putting other elements into a structure from the Materials Project or the Crystallography Open Database and relaxing it with the learned potential PET-OMat"}, "values": {"curie_temperature_K": null}, "ground_state": {"method": "r²SCAN+rVV10", "program": "dft", "energy_above_hull_meV_per_atom": 21, "magnetic_order": "ferromagnetic", "kind_of_order_is_decided_in_this_method": false}, "notes_on_the_results": {"notes": ["The fit is too poor for any of the figures below to be given as a value. Such a misfit comes from couplings of more than two spins, from orbitals that are filled differently in different orders, or from longer couplings than could be fitted.", "They are fitted to E = −Σ J e·e over pairs of unit vectors, so a positive J favours parallel spins. There are 3 couplings, out to 8.4 Å, which take in those of longer bonds. The fit misses the energies by 0.00 meV per spin, where those energies span 0.02 meV per spin. The spins are Gd 7.0 μB, by the orders' net moments.", "No coupling reaches 0.01 meV, so its spins are as good as free, and there are no values.", "The remaining notes are on the crystal's structure and ground state.", "The magnetic order is undecided, since the lowest states are too close to rank with confidence. The spins lie 7.8 Å or more apart and hardly couple, so they would be paramagnetic at all but the lowest temperatures."]}, "run_times": {"this_property": ["r²SCAN+rVV10 single point, 12 runs (spin-polarised): from 11 s (20 atoms, 12 k-points) to 51 s (40 atoms, 9 k-points) on 16 vCPUs, summing to 5.2 min."]}}